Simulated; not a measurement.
{"formula": "YbAuSb", "space_group": "P6_3mc", "property": "phonon spectrum", "method": {"name": "harmonic phonons by finite displacements in r²SCAN", "program": "The DFT code for the forces and phonopy 4.13 for the interpolation, with our own scripts for the force constants and sums", "known_error": "In our tests on crystals that r²SCAN makes metals without moments, the entropy at 298 K was typically 2% from the measured one and at worst 13% too low (13 crystals), the highest optical frequency at Γ, without any longitudinal shift, typically 4% and at worst 14% (14), and the zone's boundary wasn't tested."}, "notes": ["The force constants are from frozen waves at 8 distinct wavevectors, on a superlattice that is at least 15 Å across. The softest waves were calculated again with more k-points.", "The electrons are smeared by 0.15 eV, which weakens any anomaly that comes from the Fermi surface.", "The sums over the modes are given whether or not the crystal survives to each temperature, and leave out anharmonicity, thermal expansion and the electrons' part.", "The k-points can move a metal's low modes far: in our tests a denser mesh raised one by half in one metal, and made a large imaginary one real in another.", "An instability that the Fermi surface causes between the calculated wavevectors could be missed, as could a weak one to a uniform strain.", "The Debye temperature is that of a Debye spectrum with the same mean frequency, and can lie far from the usual one, which rests on the sound waves.", "The dispersion's lines are in the reciprocal axes of the conventional cell, and run from Γ up to the wave that doubles the primitive cell. A point with * is interpolated, which is least sure for the lowest branches, and can make a real mode imaginary.", "The values leave out spin–orbit coupling.", "The remaining notes are on the crystal's structure and ground state.", "A real form can lie above another if it is made at high pressure or temperature. DFT can also misrank two forms, as r²SCAN puts rutile above anatase, and hcp Co above bcc.", "r²SCAN binds trivalent Yb too weakly, by about 0.6 eV for each Yb atom beyond its usual error, and divalent YbCl₂ by 0.4, in our tests against measurement."], "caution": "Some of these results are doubtful; see the notes after them.", "structure": {"cell": {"a": 4.67, "c": 7.652}, "sites": [["Yb", "2a", 0, 0, 0], ["Au", "2b", "1/3", "2/3", 0.1857], ["Sb", "2b", "1/3", "2/3", 0.7774]], "relaxed_in": "r²SCAN", "starting_structure": "a measured one from the Crystallography Open Database"}, "values": {"has_imaginary_modes": false, "highest_frequency_cm-1": 155, "optical_frequencies_at_gamma_cm-1": [49, 52, 52, 53, 80, 80, 94, 94, 94, 99, 112, 134, 134, 139, 139], "frequencies_at_zone_boundary_cm-1": {"M": [13, 27, 28, 53, 54, 57, 63, 70, 81, 83, 92, 98, 109, 121, 144, 146, 149, 152], "L": [19, 19, 40, 40, 57, 57, 71, 71, 83, 83, 89, 89, 114, 114, 148, 148, 149, 149], "A": [36, 36, 36, 36, 41, 41, 73, 73, 88, 88, 88, 88, 109, 109, 138, 138, 138, 138]}, "dispersion_cm-1": {"(ζ, 0, 0)": {"ζ = 0": [0, 0, 0, 49, 52, 52, 53, 80, 80, 94, 94, 94, 99, 112, 134, 134, 139, 139], "ζ = 1/8*": [13, 17, 32, 46, 51, 53, 55, 77, 79, 87, 94, 100, 100, 114, 136, 136, 142, 143], "ζ = 1/4*": [22, 27, 36, 49, 54, 54, 64, 76, 77, 80, 93, 98, 104, 118, 140, 141, 147, 148], "ζ = 3/8*": [19, 26, 32, 49, 54, 60, 66, 72, 77, 85, 92, 96, 108, 120, 143, 144, 149, 151], "ζ = 1/2": [13, 27, 28, 53, 54, 57, 63, 70, 81, 83, 92, 98, 109, 121, 144, 146, 149, 152]}, "(ζ, ζ, 0)": {"ζ = 0": [0, 0, 0, 49, 52, 52, 53, 80, 80, 94, 94, 94, 99, 112, 134, 134, 139, 139], "ζ = 1/6": [27, 29, 37, 45, 54, 55, 65, 75, 79, 86, 88, 97, 107, 118, 139, 144, 148, 151], "ζ = 1/4*": [23, 24, 39, 45, 52, 57, 70, 77, 79, 80, 92, 96, 113, 120, 140, 145, 153, 154], "ζ = 1/3": [21, 21, 36, 53, 53, 61, 70, 70, 81, 81, 94, 94, 118, 118, 142, 142, 155, 155], "ζ = 1/2": [13, 27, 28, 53, 54, 57, 63, 70, 81, 83, 92, 98, 109, 121, 144, 146, 149, 152]}, "(0, 0, ζ)": {"ζ = 0": [0, 0, 0, 49, 52, 52, 53, 80, 80, 94, 94, 94, 99, 112, 134, 134, 139, 139], "ζ = 1/8*": [10, 10, 14, 48, 51, 51, 54, 80, 80, 94, 94, 95, 97, 113, 135, 135, 139, 139], "ζ = 1/4*": [19, 19, 26, 47, 47, 47, 58, 82, 82, 90, 92, 92, 99, 114, 136, 136, 139, 139], "ζ = 3/8*": [28, 28, 35, 42, 42, 45, 65, 82, 85, 85, 90, 90, 104, 112, 137, 137, 138, 138], "ζ = 1/2": [36, 36, 36, 36, 41, 41, 73, 73, 88, 88, 88, 88, 109, 109, 138, 138, 138, 138]}}, "density_of_states": {"bin_width_cm-1": 10, "percent_of_modes": [0, 2, 9, 5, 7, 11, 5, 10, 10, 8, 3, 8, 0, 2, 15, 6]}, "mean_frequency_cm-1": 86, "mean_frequency_by_element_cm-1": {"Yb": 76, "Au": 64, "Sb": 117}, "debye_temperature_of_the_mean_frequency_K": 164, "widest_gap_cm-1": 13, "branch_groups": [{"branches": 14, "range_cm-1": [0, 121], "kinetic_energy_percent": {"Yb": 41, "Au": 39, "Sb": 20}}, {"branches": 4, "range_cm-1": [134, 155], "kinetic_energy_percent": {"Sb": 79, "Au": 15}}], "zero_point_energy_meV_per_atom": 15.9, "vibrational_free_energy_meV_per_atom": {"50 K": 13, "100 K": 4, "200 K": -32, "298 K": -79, "600 K": -268, "1000 K": -579}, "vibrational_entropy_J_per_K_mol_atoms": {"50 K": 12.1, "100 K": 25.2, "200 K": 41.1, "298 K": 50.8, "600 K": 68.1, "1000 K": 80.8}, "isochoric_heat_capacity_J_per_K_mol_atoms": {"50 K": 15.5, "100 K": 21.6, "200 K": 24.0, "298 K": 24.5, "600 K": 24.8, "1000 K": 24.9}, "isochoric_specific_heat_at_298_K_J_per_g_K": 0.15, "mean_on_site_force_constant_N_per_m": {"Yb": 67, "Au": 63, "Sb": 108}, "rms_displacement_along_one_axis_at_298_K_Å": {"Yb": 0.121, "Au": 0.156, "Sb": 0.102}, "rms_displacement_along_one_axis_at_0_K_Å": {"Yb": 0.04, "Au": 0.044, "Sb": 0.038}, "rms_displacement_by_axis_at_298_K_Å": {"Yb": {"c": 0.107, "perpendicular to c": 0.127}, "Au": {"c": 0.217, "perpendicular to c": 0.115}, "Sb": {"c": 0.107, "perpendicular to c": 0.099}}}, "ground_state": {"method": "r²SCAN", "program": "dft", "energy_above_hull_meV_per_atom": 21, "magnetic_order": "none"}, "notes_on_the_results": {"notes": ["The zone's boundary is listed only where a wave doubles the cell. The softest mode there has 73% of its kinetic energy on Au and 20% on Yb. Au moves furthest.", "It's calculated as a metal, without LO–TO splitting, so if the real crystal has a gap, the top of each band of modes may be too low.", "The remaining notes are on the crystal's structure and ground state.", "The crystal lies 21 meV per atom above another structure of this formula, one from OQMD in space group F-43m.", "r²SCAN puts ytterbium's filled 4f states too high, which often closes a gap. In that functional the crystal's electrons nearly fill whole bands, so the real one may well be a semiconductor.", "Spin–orbit coupling takes the ground state's density of states at the Fermi level from 0.15 to 0.25 per eV per atom."]}, "run_times": {"this_property": ["r²SCAN single point, 2 runs (6 atoms): 51 s (864 k-points) and 69 s (1,920 k-points) on 4 vCPUs (Intel Xeon).", "r²SCAN single point, 49 runs: from 33 s (12 atoms, 432 k-points) to 7.3 min (36 atoms, 144 k-points) on 16 vCPUs, summing to 2.5 h.", "phonopy, phonon spectrum and thermal properties from given force constants (6 atoms): 2 s on 4 vCPUs (AMD EPYC).", "phonopy, phonon density of states from given force constants (6 atoms): 2 s on 4 vCPUs (AMD EPYC).", "phonopy, phonon dispersion from given force constants (6 atoms): 3 s on 4 vCPUs (AMD EPYC).", "Together these used 39 vCPU-hours."]}}